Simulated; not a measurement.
{"material": "amorphous Ge₃₈Si₂₇Te₃₅", "nominal_atomic_percent": {"Ge": 38.0, "Si": 27.0, "Te": 35.0}, "how_its_cells_were_made": "A learned potential (a NEP) cooled 6 melts of about 100 atoms (starting temperature 1200 K) at 0.7 K/ps, under 0.3 GPa, and another, PET-MAD, annealed them. VASP, in r²SCAN+rVV10 without spin, then relaxed each glass's atoms and volume at 0 K. The melts were cooled under a load, which was chosen to bring six trial glasses near their measured densities. So fast a quench leaves more disorder than a real glass has, and the composition may really crystallise or unmix.", "cell": "Number 2 of 6. One cell's values scatter about the glass's.", "atoms_in_the_cell": {"Ge": 38, "Si": 27, "Te": 35}, "structure": {"method": "A learned potential's quench, last relaxed in r²SCAN+rVV10 by our DFT code.", "cubic_cell_side_angstrom": 14.186, "positions_angstrom": {"Ge": [[14.16, 8.55, 0.92], [7.63, 11.8, 12.74], [1.33, 8.04, 4.43], [9.97, 12.28, 9.6], [12.86, 9.55, 7.65], [2.45, 7.74, 12.25], [4.5, 6.29, 5.25], [6.01, 7.2, 10.16], [13.52, 12.21, 11.7], [12.53, 0.1, 1.85], [3.04, 0.67, 6.0], [8.34, 1.21, 12.23], [13.18, 9.05, 4.89], [2.26, 13.27, 7.9], [11.01, 1.22, 4.88], [3.29, 9.63, 4.59], [3.95, 9.68, 6.97], [3.44, 11.79, 3.44], [6.61, 5.43, 8.56], [2.8, 1.25, 9.03], [2.6, 7.99, 8.09], [13.68, 10.36, 2.64], [11.66, 1.56, 8.5], [9.54, 0.32, 8.4], [8.33, 6.59, 5.38], [1.36, 1.46, 4.4], [4.29, 11.88, 7.94], [9.12, 10.0, 8.99], [7.32, 10.4, 5.19], [14.06, 13.91, 3.71], [8.58, 4.32, 9.48], [3.54, 3.09, 6.56], [12.23, 3.37, 5.23], [11.95, 4.09, 13.55], [0.26, 2.51, 9.94], [7.4, 9.29, 0.58], [8.2, 1.89, 9.83], [0.21, 4.75, 2.49]], "Si": [[1.05, 9.36, 11.1], [6.25, 9.06, 6.99], [13.82, 6.39, 9.68], [6.37, 6.78, 6.6], [10.21, 6.9, 6.81], [1.17, 3.04, 1.09], [1.35, 6.86, 2.24], [10.5, 5.14, 8.32], [0.45, 8.49, 9.0], [0.04, 4.44, 8.41], [11.52, 6.62, 9.79], [4.11, 11.85, 1.09], [5.94, 13.41, 1.06], [11.38, 7.26, 4.76], [1.49, 4.45, 6.52], [1.15, 12.12, 2.75], [2.29, 6.61, 6.16], [11.13, 5.01, 3.86], [12.11, 5.02, 1.73], [0.34, 3.61, 4.64], [3.6, 7.13, 10.13], [4.59, 13.6, 4.62], [6.83, 9.33, 9.24], [8.7, 5.08, 11.79], [4.85, 3.8, 8.46], [12.12, 3.69, 7.58], [10.85, 8.45, 8.46]], "Te": [[6.15, 0.73, 3.08], [3.17, 4.63, 10.14], [12.07, 1.96, 10.99], [5.66, 11.39, 10.15], [4.68, 3.93, 4.3], [12.59, 11.94, 9.05], [6.23, 12.74, 6.36], [2.7, 1.42, 2.16], [10.01, 13.32, 12.24], [14.07, 0.8, 7.77], [10.74, 6.52, 12.18], [5.73, 1.46, 9.0], [9.17, 3.37, 13.69], [4.91, 9.96, 13.84], [11.8, 7.53, 1.31], [8.7, 1.15, 6.09], [1.91, 1.29, 11.57], [1.86, 11.73, 10.82], [13.14, 9.56, 12.5], [10.21, 1.15, 2.39], [12.18, 13.09, 5.3], [5.11, 8.12, 3.44], [3.54, 6.21, 1.15], [8.87, 9.51, 12.48], [8.65, 4.4, 4.0], [9.55, 11.02, 6.58], [12.01, 11.8, 1.11], [9.26, 8.35, 3.69], [5.89, 0.66, 13.11], [6.54, 6.16, 12.52], [0.39, 5.91, 12.04], [1.7, 12.22, 0.25], [13.47, 1.68, 14.11], [2.89, 3.97, 13.68], [8.0, 11.96, 1.33]]}}, "density": {"method": "The volume that VASP's r²SCAN+rVV10 gave after the learned potential's quench.", "known_error": "It was about 4% under the measured density in 32 chalcogenide glasses and films.", "g_per_cm3": 4.64}, "thermal_conductivity": {"method": "Calculated by the harmonic theory of Allen and Feldman, in r²SCAN+rVV10 without spin, by our plane-wave PAW DFT code. That relaxed the cell's atoms again at its volume, to 0.003 eV/Å, and found its force constants by perturbation theory, at 300 eV and Γ. They were interpolated to 4×4×4 wavevectors. The long-ranged forces of the Born charges are left out in this cell, where the filled and empty levels at that k-point, which may be a defect's, lie within 0.5 eV, and the levels there are smeared by 0.05 eV. A mode's diffusivity sums its couplings to the others by the heat flux, and we gave that sum's delta function a Gaussian's standard deviation of 0.47 meV, which is four spacings of the lower half of the modes. The modes have Bose–Einstein statistics, and the structure is frozen at every temperature. Anharmonicity, the long free paths of sound waves, any electrons' heat and a film's interfaces are left out.", "known_error": "It usually reads low, and it failed its check on changes. For about 35 chalcogenide glasses and films at room temperature, it gave a median of about 0.75 of the measured value, and 0.6 to 1.15 for eight in ten. Most bulk selenides read about 0.7, as did Ge₂Sb₂Te₅, the best-measured film, while one laboratory's films and two Te-rich glasses mostly read high. It followed the changes among bulk Ge–Ga–Se glasses, but among like tellurides it did worse than assuming none. Other temperatures are unchecked, and many such glasses soften or crystallise below 600 K.", "at_300_k_w_per_m_k": 0.171, "along_x_y_and_z_at_300_k_w_per_m_k": [0.177, 0.186, 0.151], "by_temperature_w_per_m_k": {"100 K": 0.15, "150 K": 0.162, "200 K": 0.167, "250 K": 0.169, "300 K": 0.171, "400 K": 0.173, "500 K": 0.173, "600 K": 0.174}}, "run_times": ["r²SCAN+rVV10 relaxation, perturbation theory and Allen–Feldman sums in our DFT code (100 atoms): 687 s on 16 vCPUs (AMD EPYC)."]}